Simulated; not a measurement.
{"formula": "B2S3", "space_group": "Cc", "property": "Bader charges", "method": {"name": "r²SCAN, with Bader's analysis of the density", "program": "our DFT code", "known_error": "In our tests on over 100 crystals, our DFT code's and VASP's mean charges of an element differed by 0.01 e in the median, and by about 0.3 e at most, in perchlorates, where our DFT code's match a calculation with all the electrons."}, "notes": ["Sites are numbered by element in the order of the structure's list, and are given only where an element's atoms differ by 0.05 e or more.", "A Bader charge is not an oxidation state: in a salt it's usually smaller, and in an alloy it also counts how the atoms share the space.", "Our own script averages the atoms' charges, and gives any maximum of the density on a bond between two like atoms of a non-metal or metalloid to those atoms.", "The remaining notes are on the crystal's structure and ground state.", "The gap in r²SCAN is typically 20 to 30% too narrow, by our tests."], "structure": {"cell": {"a": 9.799, "b": 5.571, "c": 6.067, "beta": 120.64}, "sites": [["B", "4a", 0, 0.0605, 0], ["B", "4a", 0.1638, 0.4063, 0.4905], ["S", "4a", 0.0453, 0.4024, 0.1119], ["S", "4a", 0.1914, 0.1027, 0.6319], ["S", "4a", 0.3693, 0.431, 0.1253]], "relaxed_in": "r²SCAN", "starting_structure": "a calculated one from the Open Quantum Materials Database"}, "values": {"mean_charges_e": {"B": 1.61, "S": -1.07}, "charges_of_unlike_sites_e": {"S1": -1.02, "S2": -1.1, "S3": -1.09}, "mean_basin_volumes_Å3": {"B": 3.8, "S": 21.2}}, "ground_state": {"method": "r²SCAN", "program": "our DFT code", "energy_above_hull_meV_per_atom": 80, "magnetic_order": "none"}, "notes_on_the_results": {"notes": ["The remaining notes are on the crystal's structure and ground state.", "The crystal lies 80 meV per atom above another structure of this formula, one from our own calculations in space group Cm, whose strongest bonds, judged by their lengths, form layers.", "Another structure of this formula, a measured one (COD 1510827) in space group P2_1/c, whose strongest bonds, judged by their lengths, form layers, lies 73 meV per atom below the crystal."]}, "run_times": {"this_property": ["Our DFT code, r²SCAN single point with Bader charges (10 atoms, 288 k-points): 29 s on 4 vCPUs (AMD EPYC)."]}}